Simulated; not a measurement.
{"formula": "Ba2LaGaSe5", "space_group": "Cmc2_1", "property": "Bader charges", "method": {"name": "r²SCAN+rVV10, with Bader's analysis of the density", "program": "our DFT code", "known_error": "In our tests on over 100 crystals, our DFT code's and VASP's mean charges of an element differed by 0.01 e in the median, and by about 0.3 e at most, in perchlorates, where our DFT code's match a calculation with all the electrons."}, "notes": ["Sites are numbered by element in the order of the structure's list, and are given only where an element's atoms differ by 0.05 e or more.", "A Bader charge is not an oxidation state: in a salt it's usually smaller, and in an alloy it also counts how the atoms share the space.", "Our own script averages the atoms' charges, and gives any maximum of the density on a bond between two like atoms of a non-metal or metalloid to those atoms.", "The remaining notes are on the crystal's structure and ground state.", "The gap in r²SCAN+rVV10 is typically 20 to 30% too narrow, by our tests."], "caution": "The crystal's structure or ground state is in some doubt; see the notes after the results.", "structure": {"cell": {"a": 4.285, "b": 18.932, "c": 13.464}, "sites": [["Ba", "4a", 0, 0.1187, 0], ["Ba", "4a", 0, 0.1244, 0.3495], ["La", "4a", 0, 0.1984, 0.6552], ["Ga", "4a", 0, 0.4457, 0.2691], ["Se", "4a", 0, 0.0321, 0.6712], ["Se", "4a", 0, 0.2987, 0.006], ["Se", "4a", 0, 0.3202, 0.3157], ["Se", "4a", 0, 0.3504, 0.6738], ["Se", "4a", 0, 0.4957, 0.9228]], "relaxed_in": "r²SCAN+rVV10", "starting_structure": "a calculated one from the Alexandria database"}, "values": {"mean_charges_e": {"Ba": 1.46, "La": 1.83, "Ga": 1.0, "Se": -1.15}, "charges_of_unlike_sites_e": {"Se1": -0.93, "Se2": -1.29, "Se3": -1.15, "Se4": -1.32, "Se5": -1.06}, "mean_basin_volumes_Å3": {"Ba": 27.1, "La": 22.0, "Ga": 15.1, "Se": 36.4}}, "ground_state": {"method": "r²SCAN+rVV10", "program": "our DFT code", "energy_above_hull_meV_per_atom": 28, "magnetic_order": "none"}, "notes_on_the_results": {"notes": ["The remaining notes are on the crystal's structure and ground state.", "The crystal lies 28 meV per atom above another structure of this formula, one from OQMD in space group Pnma."]}, "run_times": {"this_property": ["Our DFT code, r²SCAN+rVV10 single point with Bader charges (18 atoms, 80 k-points): 22 s on 16 vCPUs (AMD EPYC)."]}}